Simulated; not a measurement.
{"formula": "Li4Sr3Si2N6", "space_group": "C2/m", "property": "electric field gradients and quadrupole couplings", "method": {"name": "r²SCAN", "program": "dft", "known_error": "In our tests on 74 crystals, 83 quadrupole couplings of various elements lay typically 10% from the measured ones, and within 25% four times in five, though small ones can be far off."}, "notes": ["The gradients are for atoms at rest. Vzz is the tensor's principal value of largest size. A coupling is the size of eQVzz/h, for the isotope's tabulated quadrupole moment Q (Stone, IAEA, INDC(NDS)-0833, 2021). A site's number counts its element's sites in the structure's order.", "The remaining notes are on the crystal's structure and ground state.", "The gap in r²SCAN is typically 20 to 30% too narrow, by our tests."], "caution": "Some of these results are doubtful; see the notes after them.", "values": {"sites": {"Li": {"Vzz_1e21_V_per_m2": 0.27, "asymmetry": 0.28, "isotope": "7Li", "quadrupole_coupling_size_MHz": 0.265, "highest_NQR_line_MHz": 0.134}, "Sr1": {"Vzz_1e21_V_per_m2": -16.1, "asymmetry": 0.68, "isotope": "87Sr", "quadrupole_coupling_size_MHz": 119, "highest_NQR_line_MHz": 19.1}, "Sr2": {"Vzz_1e21_V_per_m2": 6.92, "asymmetry": 0.79, "isotope": "87Sr", "quadrupole_coupling_size_MHz": 51.0, "highest_NQR_line_MHz": 8.06}, "Si": {"Vzz_1e21_V_per_m2": 3.93, "asymmetry": 0.79}, "N1": {"Vzz_1e21_V_per_m2": -1.62, "asymmetry": 0.81, "Vzz_axis": "along b", "isotope": "14N", "quadrupole_coupling_size_MHz": 0.8, "highest_NQR_line_MHz": 0.762}, "N2": {"Vzz_1e21_V_per_m2": -1.34, "asymmetry": 0.97, "Vzz_axis": "at 90° to its shortest bond (to Si)", "isotope": "14N", "quadrupole_coupling_size_MHz": 0.664, "highest_NQR_line_MHz": 0.658}}}, "structure": {"cell": {"a": 6.116, "b": 9.649, "c": 6.193, "beta": 89.73}, "sites": [["Li", "8j", 0.1382, 0.324, 0.1206], ["Sr", "2a", 0, 0, 0], ["Sr", "4h", 0, 0.1919, 0.5], ["Si", "4i", 0.39, 0, 0.3277], ["N", "4i", 0.3185, 0, 0.6212], ["N", "8j", 0.1991, 0.3499, 0.7956]], "relaxed_in": "r²SCAN", "starting_structure": "a calculated one from the Materials Project"}, "ground_state": {"method": "r²SCAN", "program": "dft", "energy_above_hull_meV_per_atom": 0, "magnetic_order": "none"}, "notes_on_the_results": {"notes": ["By Löwdin's projections, N1's p orbital along the axis of Vzz holds 1.56 electrons, and the two across it 1.46 each on average; N2's p orbital along the axis of Vzz holds 1.57 electrons, and the two across it 1.51 each on average. These counts move charge from anions to cations, so they compare only between sites with like neighbours, and to about 0.03 electron. In our tests an imbalance of under 0.2 electron followed the gradient poorly.", "Where the asymmetry is near 1, Vzz's sign and axis say little."]}, "run_times": {"this_property": ["r²SCAN single point with electric field gradients (15 atoms, 192 k-points): 9 s on 4 vCPUs (AMD EPYC).", "r²SCAN single point (15 atoms, 192 k-points): 14 s on 4 vCPUs (AMD EPYC).", "Together these used 92 vCPU-seconds."]}}